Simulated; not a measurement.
{"formula": "HgAlTeBr", "space_group": "P3m1", "property": "relaxed structure and formation energy", "method": {"name": "r²SCAN+rVV10", "program": "our DFT code", "known_error": "On layered crystals in our tests, it missed measured formation enthalpies by 0.08 eV per atom and volumes by 1.9% on average. Its competing phases and elements may have used any of our builds. Put on one zero, their energies agreed within 0.13 meV per atom in nine of ten, but about one magnetic run in fifty ended in another state."}, "notes": ["The values with spin–orbit coupling rest on a further run, with no atom moved. All the others leave it out. In our tests on six compounds, our DFT code and VASP differed by 0.01 eV per atom on average in the coupling's effect on the formation energy.", "The hull is built from a list of measured and predicted phases of these elements, in the same method. Most of those were relaxed by a learned potential and then loosely by DFT, which in a few left the potential's cell as it was.", "Our list of phases has no other structure of this formula, so none was compared.", "The gap in r²SCAN+rVV10 is typically 20 to 30% too narrow, by our tests."], "values": {"formation_energy_eV_per_atom": -0.568, "energy_above_hull_meV_per_atom": 84, "cohesive_energy_eV_per_atom": 2.69, "band_gap_eV": 2.5, "gap_is_direct": false, "least_direct_gap_eV": 2.66, "density_g_per_cm3": 5.39, "volume_Å3_per_atom": 33.54, "magnetic_order": "none", "formation_energy_with_spin_orbit_eV_per_atom": -0.54, "band_gap_with_spin_orbit_eV": 2.49, "least_direct_gap_with_spin_orbit_eV": 2.65, "dimensions_of_bonding": 2, "is_polar": true, "nearest_neighbours_Å": {"Al–Br": 2.25, "Al–Te": 2.65, "Hg–Br": 3.68}, "neighbours": {"Hg": "3 Br at 3.68 Å [HgBr₃, with angles of 67°]", "Al": "1 Br at 2.25 Å and 3 Te at 2.65 Å [AlBrTe₃ tetrahedron, angles 100 to 118°]", "Te": "3 Al at 2.65 Å", "Br": "1 Al at 2.25 Å and 3 Hg at 3.68 Å"}, "shortest_distances_of_other_pairs_Å": {"Hg–Te": 3.88}, "lowest_mixture_of_other_formulas": [{"formula": "AlTeBr", "space_group": "Pnnm", "share_of_atoms": 0.75, "formation_energy_eV_per_atom": -0.87, "structure_is_from": "Alexandria"}, {"formula": "Hg", "share_of_atoms": 0.25}], "energy_above_that_mixture_meV_per_atom": 84}, "structure": {"cell": {"a": 4.054, "c": 9.427}, "sites": [["Hg", "1a", 0, 0, 0], ["Al", "1b", "1/3", "2/3", 0.4596], ["Te", "1c", "2/3", "1/3", 0.3284], ["Br", "1b", "1/3", "2/3", 0.6984]], "relaxed_in": "r²SCAN+rVV10", "before_relaxation": {"source": "a calculated one from the Alexandria database", "space_group": "Cm", "cell": {"a": 7.156, "b": 4.131, "c": 11.101, "beta": 101.68}, "sites": [["Hg", "2a", 0, 0, 0], ["Al", "2a", 0.1955, 0, 0.5608], ["Te", "2a", 0.5645, 0, 0.6744], ["Br", "2a", 0.1302, 0, 0.353]]}}, "notes_on_the_results": {"notes": ["DFT reaches this structure both by itself and after a learned potential has taken the relaxation's first steps. No distortion of lower symmetry was looked for, except any that an order of spins or orbitals brings, so the crystal may be unstable against one.", "The crystal's relaxation began in space group Cm with 4 atoms in the primitive cell, and ended within 0.03 Å of the higher symmetry of space group P3m1.", "Through its 3 Br, Hg shares corners with 6 Hg (Hg–Br–Hg 67°) and 3 Al. Through its 3 Te and 1 Br, Al shares corners with 3 Hg and 6 Al (Al–Te–Al 100°).", "The strongest bonds, judged by their lengths, form layers, and the shortest contact between those is Hg–Te at 3.88 Å.", "The formation energy is relative to solid Hg, fcc Al, trigonal Te and solid Br₂.", "No moments survive from a start with parallel spins.", "The band gap is indirect, from H to M. The least direct gap lies at M."]}, "run_times": {"relaxation_and_ground_state": ["The learned potential PET-MAD, first guess at the structure, which DFT may not use (4 atoms): 14 s on 4 vCPUs (AMD EPYC).", "Our DFT code, r²SCAN+rVV10 single point, 3 runs (4 atoms): from 6 s (50 k-points) to 17 s (72 k-points, spin-polarised) on 4 vCPUs (Intel Xeon), summing to 38 s.", "Our DFT code, r²SCAN+rVV10 relaxation, 4 runs (4 atoms): from 14 s (72 k-points, 2 steps) to 24 s (72 k-points, 7 steps) on 4 vCPUs (Intel Xeon), summing to 74 s.", "Our DFT code, r²SCAN+rVV10 relaxation (4 atoms, 288 k-points, 5 steps): 23 s on 16 vCPUs (AMD EPYC).", "Our DFT code, r²SCAN+rVV10 single point with band energies, 2 runs (4 atoms, 72 k-points): 13 s (bands at 43 k-points) and 16 s (bands at 126 k-points) on 4 vCPUs (Intel Xeon).", "Our DFT code, r²SCAN+rVV10+SOC single point with band energies (4 atoms, 50 k-points, bands at 10 k-points): 12 s on 4 vCPUs (Intel Xeon).", "Together these used 17 vCPU-minutes."]}}